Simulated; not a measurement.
{"formula": "ZrSiO4", "space_group": "I4_1/amd", "property": "the electronic and static permittivities, Born charges and optical vibrations at Γ", "method": {"name": "the dielectric response, starting from the crystal as relaxed in r²SCANh", "program": "our DFT code", "run_in": "r²SCANh", "as_run": ["Our DFT code calculated the response to a field and the vibrations at Γ by perturbation theory in r²SCANh, for the relaxed crystal."], "by_quantity": ["birefringence: r²SCANh, of the electrons alone, at long wavelengths; in size", "refractive index: r²SCANh, of the electrons alone, at long wavelengths"], "in_general": "Perturbation theory gives the electronic permittivity and, except in most magnets, the Born charges. Where it can't take the ground state's functional, another stands in. Harmonic vibrations give the ions' part. Against measurements, r²SCAN's electronic permittivity was typically 5% off (HSE06's 2%), at worst 31% high or 66% low, and the top frequency 3%. Across 120 crystals, r²SCAN's static permittivity was typically 4% off below 20, and 21% above. Our DFT code gives the electrons' response and force constants. A repeat uses VASP. Our own scripts take slopes where runs give only forces or Berry phases, impose symmetry and sum rules, find the modes, and apply Gonze and Lee's formulas."}, "notes": ["Our DFT code calculated the response to a field and the vibrations at Γ by perturbation theory in r²SCANh, for the relaxed crystal."], "structure": {"origin_choice": 2, "cell": {"a": 6.608, "c": 5.975}, "sites": [["Zr", "4a", 0, 0.75, 0.125], ["Si", "4b", 0, 0.25, 0.375], ["O", "16h", 0, 0.066, 0.1959]], "relaxed_in": "r²SCANh", "starting_structure": "a measured one from the Crystallography Open Database"}, "values": {"electronic_permittivity": 3.71, "static_permittivity": 12.0, "refractive_index": 1.926, "birefringence": 0.051, "lowest_optical_vibration_at_Γ_in_cm⁻¹": 141, "highest_vibration_at_Γ_without_the_longitudinal_shift_in_cm⁻¹": 1024, "highest_vibration_at_Γ_with_the_longitudinal_shift_in_cm⁻¹": 1116}, "notes_on_the_results": {"notes": ["Electronic permittivity ε∞, with the ions held: 3.65 in the plane of a and b and 3.84 along c, with a mean of 3.71. Well below the gap and above the vibrations, the mean gives a refractive index of 1.926, and the birefringence is 0.051, with the higher index for a field along c.", "Born charges in e, as means over directions: Zr +5.15, Si +3.60 (principal values +3.22, +3.22 and +4.36), O −2.19 (principal values −3.20, −2.19 and −1.17).", "Static permittivity, with the ions free and the cell held: 12.2 in the plane of a and b and 11.6 along c, with a mean of 12.0. Of the 8.26 that the ions add to the mean, 4.34 comes from the vibration at 275 cm⁻¹ (kinetic energy 47% Zr and 45% O), 2.16 from that at 331 cm⁻¹ (55% O and 43% Zr) and 0.83 from that at 879 cm⁻¹ (62% O and 38% Si). The polar vibrations' mean frequency, weighted by what each adds and taken over inverse squares, is 317 cm⁻¹.", "Optical vibrations at Γ, without the longitudinal shift, run from 141 to 1024 cm⁻¹, and number 33. The lowest one's kinetic energy is 100% O, and the highest one's 64% O and 36% Si. With the field that a long polar wave brings, the highest frequency in any direction is 1116 cm⁻¹, and that vibration's kinetic energy is 53% O and 46% Si."]}, "run_times": {"this_calculation": ["Our DFT code, r²SCANh DFPT Γ-point phonons with their ground state (12 atoms, 4×4×4 k-mesh): 9.4 min on 16 vCPUs (Intel Xeon).", "Our DFT code, r²SCANh single point (12 atoms, 3×3×3 k-mesh): 6 s on 16 vCPUs (Intel Xeon).", "Our DFT code, r²SCANh DFPT permittivity and Born charges with their ground state (12 atoms, 3×3×3 k-mesh): 93 s on 16 vCPUs (AMD EPYC).", "Together these used 3.0 vCPU-hours."]}}